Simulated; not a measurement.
{"formula": "Pd8AuAs2", "space_group": "C2/m", "property": "optical response and colour of a metal", "method": {"name": "r²SCAN", "program": "dft", "known_error": "In our tests on 21 metals, its reflectance near 633 nm missed the measured one by 4 percentage points in the median, but by 19 to 28 in copper, TiN and AuAl₂, and in an earlier test by 38 in VN."}, "notes": ["The spectrum is that of independent particles, without local fields or spin–orbit coupling. The free electrons' damping isn't calculated, but taken as 0.1 eV. The transitions between bands are smeared by 0.1 eV, and their lifetimes, which would smooth peaks and dips, are left out.", "A reflectance is a flat surface's at normal incidence, and the colour is that of its mirror reflection in daylight. They and ε are means over polarisations. The film is free-standing and has that mean ε, and the sunlight is AM1.5G. The sphere is far smaller than the wavelength, and a value for a range is a mean over photon energy.", "The lowest plasmon is taken as the first energy at which ε₁ rises through zero with an ε₂ under 2, or under 5 if that zero is sharp."], "structure": {"cell": {"a": 7.406, "b": 11.062, "c": 4.476, "beta": 106.47}, "sites": [["Pd", "4g", 0, 0.2438, 0], ["Pd", "4i", 0.3825, 0, 0.1786], ["Pd", "8j", 0.1958, 0.1253, 0.5932], ["Au", "2a", 0, 0, 0], ["As", "4h", 0, 0.3222, 0.5]], "relaxed_in": "r²SCAN", "starting_structure": "a calculated one from the Alexandria database"}, "values": {"unscreened_plasma_energy_of_free_electrons_eV": 3.88, "least_unscreened_plasma_energy_over_polarisations_eV": 3.71, "polarisation_of_plasmon_and_onset": "none, as they are those of the mean ε", "lowest_plasmon_eV": null, "interband_onset_eV": null, "reflectance_percent": {"450 nm": 53, "550 nm": 55, "633 nm": 57, "650 nm": 58}, "permittivity_at_633_nm": {"ε1": -4.5, "ε2": 18}, "interband_ε2": {"0.5 eV": 76, "0.75 eV": 45, "1 eV": 39, "1.25 eV": 29, "1.5 eV": 24, "2 eV": 18, "3 eV": 10, "5 eV": 5.8}, "plasmonic_quality_−ε1/ε2_at_633_nm": 0.25, "colour_CIELAB": {"L*": 79, "a*": 0, "b*": 3, "C*": 3}, "sunlight_absorbed_by_an_opaque_piece_percent": 39, "daylight_through_a_10_nm_film_percent": 26, "width_of_hyperbolic_range_eV": 0.0, "absorption_of_a_small_sphere_in_water_um2_per_um3": {"400 to 700 nm": 19, "700 to 1350 nm": 5.3}, "mean_interband_ε2_from_800_to_2500_nm": 39}, "ground_state": {"method": "r²SCAN", "program": "dft", "energy_above_hull_meV_per_atom": 37, "magnetic_order": "none"}, "notes_on_the_results": {"notes": ["The free electrons' plasma energy is 3.88 eV (4.1 at 15° from c, 3.8 at 31° from a and 3.7 along b). The mean ε₁ first rises through zero at 6.87 eV, but with an ε₂ of 4.0 that is too damped to count as a plasmon. With such a loss a zero counts only if its width is under a fifth of its energy, and this one's width is more than that energy. The mean ε has no plasmon up to 24 eV.", "The mean ε₂ of the transitions between bands is already over 1 at 0.3 eV, the lowest energy that is looked at, so no onset is given.", "At 633 nm, depending on the polarisation, the reflectance runs from 56 to 60%, a contrast of 4 points.", "The absorption of a small sphere of it in water has no strong, clear peak between 0.5 and 5 eV, but rises to 71 μm² per μm³ by 5 eV. The sphere's plasmon needs ε₁ near −3.5 and a small ε₂.", "From 4.54 eV to 6.36 eV, ε₁ is negative for one polarisation and positive for another, and that is the widest of several such stretches. But to count as hyperbolic it has to be larger in size than ε₂ in both, and no such range is 0.05 eV wide. Within that stretch it comes nearest at 5.00 eV, where ε is −1.1 + 5.6i along b and 0.49 + 5.8i at 46° from a."]}, "run_times": {"this_property": ["r²SCAN single point with independent-particle optics (11 atoms, 360 k-points, 180-point k-mesh for the optics, 192 bands, k·p interpolation between the k-points): 58 s on 16 vCPUs (AMD EPYC)."]}}